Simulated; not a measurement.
{"formula": "Ga4GeSb2Te", "space_group": "I-42m", "property": "lattice thermal conductivity", "of": {"temperature_K": 300}, "method": {"name": "the phonons' Boltzmann equation with three-phonon, four-phonon and isotope scattering, and wave-like tunnelling between branches, on forces from r²SCAN+rVV10", "program": "The DFT code, phono3py 4.13 and FourPhonon 1.3, with our own scripts for the force constants", "known_error": "In our test of r²SCAN near 300 K on 44 crystals that are bonded in three dimensions, it lay typically 13% above single crystals' measured values and 50% above polycrystals', and one in ten was off by a factor of 2."}, "notes": ["The crystal is taken as perfectly ordered, and any mixing of its elements on one kind of site, as in a solid solution, would usually lower the conductivity, and greatly if their masses differ widely.", "The conductivity is a mean over directions, for the perfect lattice as it is at 0 K, whether or not that survives to this temperature.", "The force constants were fitted to the forces in 140 randomly displaced supercells, with Born charges found by perturbation theory with r²SCAN.", "The strongest bonds set the cubic forces' share, which says little of a loosely held atom.", "The carriers' medians are weighted by the heat that each mode carries, and that of the free path needn't be the product of the other two. These medians follow whichever modes still carry the heat, so more scattering can raise them.", "Branches are counted from the lowest at each wavevector.", "The phonons' mesh has 1,210 wavevectors, and a listed mode's share of the heat is that of all its equivalent wavevectors together. The modes nearest Γ also stand for the longer waves that the mesh misses, so their shares, and those of the lowest frequencies, depend on the mesh.", "Tunnelling between branches is in the conductivity, and is left out of the shares of the heat and of the medians.", "The grains' walls are taken to scatter every phonon. The values by axis within one grain have the bulk crystal's tunnelling.", "Wavevectors q are in the reciprocal axes of the conventional cell.", "The values leave out spin–orbit coupling.", "The remaining notes are on the crystal's structure and ground state.", "The ground state's two gaps alone don't show whether spin–orbit coupling has inverted the bands.", "Without spin–orbit coupling, a narrow gap in r²SCAN+rVV10 of a compound of Sb, Te, Hg or Tl can be too wide as well as too narrow.", "With spin–orbit coupling a gap in r²SCAN+rVV10 is usually too narrow, unless the bands are inverted, so it needn't be nearer the real one than the gap without."], "caution": "Some of these results are doubtful; see the notes after them.", "structure": {"cell": {"a": 6.022, "c": 12.047}, "sites": [["Ga", "8i", 0.228, 0.228, 0.1223], ["Ge", "2a", 0, 0, 0], ["Sb", "4d", 0, 0.5, 0.25], ["Te", "2b", 0, 0, 0.5]], "relaxed_in": "r²SCAN+rVV10", "starting_structure": "a calculated one, made by putting other elements into a structure from the Materials Project or the Crystallography Open Database and relaxing it with the learned potential PET-OMat"}, "values": {"conductivity_W_per_m_K": 13, "conductivity_by_axis_W_per_m_K": {"a": 14, "b": 14, "c": 12}, "isotopically_pure_conductivity_W_per_m_K": 14, "conductivity_in_100_nm_grains_W_per_m_K": 5.9, "conductivity_by_axis_within_one_100_nm_grain_W_per_m_K": {"a": 6.3, "b": 6.3, "c": 5.2}, "frequency_below_which_heat_is_carried_in_100_nm_grains_cm-1": {"50%": 61, "90%": 102}, "percent_of_heat_by_the_lowest_three_branches_in_100_nm_grains": 46, "lattice_thermal_diffusivity_mm2_per_s": 9.4, "isochoric_heat_capacity_MJ_per_m3_K": 1.44, "heat_carriers": {"median_free_path_nm": 130, "median_speed_km_per_s": 2.0, "median_lifetime_ps": 46, "percent_of_heat_capacity_that_carries_half_the_heat": 1.3}, "frequency_below_which_heat_is_carried_cm-1": {"50%": 41, "90%": 83}, "percent_of_heat_by_frequency_cm-1": {"0 to 20": 16, "20 to 40": 33, "40 to 60": 22, "60 to 80": 18, "80 to 100": 6, "100 to 120": 3, "over 120": 3}, "percent_of_heat_by_branch": {"1": 28, "2": 19, "3": 22, "4": 3, "5": 5, "6": 6, "7 to 24": 17}, "modes_that_carry_the_most_heat": [{"branch": 3, "at": "q = (1/11, 0, 0)", "equivalent_wavevectors": 4, "frequency_cm-1": 20, "speed_km_per_s": 4.0, "lifetime_ps": 520, "percent_of_heat": 6.8}, {"branch": 1, "at": "q = (1/11, 0, 1/5)", "equivalent_wavevectors": 8, "frequency_cm-1": 15, "speed_km_per_s": 2.0, "lifetime_ps": 590, "percent_of_heat": 3.4}, {"branch": 3, "at": "q = (0, 0, 1/5)", "equivalent_wavevectors": 2, "frequency_cm-1": 22, "speed_km_per_s": 4.0, "lifetime_ps": 450, "percent_of_heat": 3.4}, {"branch": 1, "at": "q = (1/11, 0, 0)", "equivalent_wavevectors": 4, "frequency_cm-1": 13, "speed_km_per_s": 2.6, "lifetime_ps": 490, "percent_of_heat": 2.7}, {"branch": 2, "at": "q = (1/11, 0, 1/5)", "equivalent_wavevectors": 8, "frequency_cm-1": 20, "speed_km_per_s": 2.6, "lifetime_ps": 220, "percent_of_heat": 2.4}, {"branch": 2, "at": "q = (1/11, 1/11, 1/5)", "equivalent_wavevectors": 8, "frequency_cm-1": 20, "speed_km_per_s": 2.0, "lifetime_ps": 380, "percent_of_heat": 2.1}, {"branch": 1, "at": "q = (1/11, 1/11, 0)", "equivalent_wavevectors": 4, "frequency_cm-1": 13, "speed_km_per_s": 1.9, "lifetime_ps": 720, "percent_of_heat": 1.8}, {"branch": 1, "at": "q = (1/11, 1/11, 1/5)", "equivalent_wavevectors": 8, "frequency_cm-1": 19, "speed_km_per_s": 2.0, "lifetime_ps": 300, "percent_of_heat": 1.6}], "heat_capacity_weighted_anharmonic_linewidth_percent_of_frequency": 0.76, "cubic_forces_at_classical_thermal_displacements_percent_of_harmonic": 17, "four_phonon_percent_of_heat_carrying_phonons_scattering": 11, "tunnelling_percent_of_conductivity": 1}, "ground_state": {"method": "r²SCAN+rVV10", "program": "dft", "energy_above_hull_meV_per_atom": 5, "magnetic_order": "none"}, "notes_on_the_results": {"notes": ["The conductivity would be 13% higher without four-phonon scattering, and unchanged in the relaxation-time approximation.", "Our own correction for the longest sound waves, which phono3py's mesh samples poorly, gives 12% of the conductivity.", "By the fitted force constants, the lowest optical mode at Γ is 56 cm⁻¹, moving the atoms mostly perpendicular to c, with 47% of its kinetic energy on Ga, 26% on Sb and 20% on Te; and the lowest mode of the waves that double the cell, at q = (1/2, 1/2, 0), is 39 cm⁻¹, moving the atoms mostly perpendicular to c, with 61% of its kinetic energy on Sb and 39% on Ga. Under 40 cm⁻¹ the fit can be off by tens of cm⁻¹, and can hide a weak instability.", "A separate calculation of its harmonic spectrum, by frozen waves, found no imaginary mode at its own wavevectors."]}, "run_times": {"this_property": ["Drawing of randomly displaced supercells: 1 s on 4 vCPUs (AMD EPYC).", "r²SCAN+rVV10 single point, 140 runs: from 5 s (24 atoms, 12 k-points) to 27 s (40 atoms, 12 k-points) on 16 vCPUs (AMD EPYC), summing to 27 min.", "r²SCAN+rVV10 single point, 4 runs (24 atoms, 9 k-points): 19 to 25 s each on 4 vCPUs (AMD EPYC), summing to 88 s.", "r²SCAN DFPT permittivity and Born charges with their ground state (8 atoms, 200 k-points, further k-points of its own for the field's response): 1.9 min on 4 vCPUs (AMD EPYC 9R05).", "phono3py and FourPhonon, phonon Boltzmann transport with three-phonon scattering and randomly sampled four-phonon processes, after a fit of force constants to given forces (8 atoms, 1,210 three-phonon q-points): 2.7 min on 16 vCPUs (AMD EPYC).", "Together these used 8.2 vCPU-hours."]}}